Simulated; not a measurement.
{"formula": "Ru2Sb3P", "space_group": "Pm", "property": "electric field gradients and quadrupole couplings", "method": {"name": "r²SCAN", "program": "dft", "known_error": "In our tests on 74 crystals, 83 quadrupole couplings of various elements lay typically 10% from the measured ones, and within 25% four times in five, though small ones can be far off."}, "notes": ["The gradients are for atoms at rest. Vzz is the tensor's principal value of largest size. A coupling is the size of eQVzz/h, for the isotope's tabulated quadrupole moment Q (Stone, IAEA, INDC(NDS)-0833, 2021). A site's number counts its element's sites in the structure's order.", "Spin–orbit coupling is left out, which can move the gradients at and beside Sb. In our tests it moved some heavy elements' by next to nothing, and Bi's in Bi₂Se₃ by over half."], "caution": "Some of these results are doubtful; see the notes after them.", "structure": {"cell": {"a": 5.785, "b": 3.141, "c": 6.535, "beta": 92.05}, "sites": [["Ru", "1a", 0, 0, 0], ["Ru", "1b", 0.4575, 0.5, 0.4652], ["Sb", "1a", 0.1529, 0, 0.6305], ["Sb", "1a", 0.7867, 0, 0.3438], ["Sb", "1b", 0.6365, 0.5, 0.8585], ["P", "1b", 0.2821, 0.5, 0.1288]], "relaxed_in": "r²SCAN", "starting_structure": "a calculated one from the Open Quantum Materials Database"}, "values": {"sites": {"Ru1": {"Vzz_1e21_V_per_m2": -16.4, "asymmetry": 0.93, "isotope": "101Ru", "quadrupole_coupling_size_MHz": 182, "highest_NQR_line_MHz": 48.8}, "Ru2": {"Vzz_1e21_V_per_m2": 12.6, "asymmetry": 0.67, "isotope": "101Ru", "quadrupole_coupling_size_MHz": 141, "highest_NQR_line_MHz": 39.3}, "Sb1": {"Vzz_1e21_V_per_m2": -26.1, "asymmetry": 0.73, "Vzz_axis": "towards a neighbouring Ru", "isotope": "121Sb", "quadrupole_coupling_size_MHz": 343, "highest_NQR_line_MHz": 95.0}, "Sb2": {"Vzz_1e21_V_per_m2": -25.7, "asymmetry": 0.73, "Vzz_axis": "at 19° to its shortest bond (to Ru)", "isotope": "121Sb", "quadrupole_coupling_size_MHz": 337, "highest_NQR_line_MHz": 93.2}, "Sb3": {"Vzz_1e21_V_per_m2": -23.7, "asymmetry": 0.96, "Vzz_axis": "at 15° to its shortest bond (to Ru)", "isotope": "121Sb", "quadrupole_coupling_size_MHz": 312, "highest_NQR_line_MHz": 82.9}, "P": {"Vzz_1e21_V_per_m2": -7.23, "asymmetry": 0.11}}}, "ground_state": {"method": "r²SCAN", "program": "dft", "energy_above_hull_meV_per_atom": 88, "magnetic_order": "none"}, "notes_on_the_results": {"notes": ["By Löwdin's projections, Sb1's p orbital along the axis of Vzz holds 1.23 electrons, and the two across it 1.00 each on average; Sb2's p orbital along the axis of Vzz holds 1.22 electrons, and the two across it 1.00 each on average; Sb3's p orbital along the axis of Vzz holds 1.21 electrons, and the two across it 0.99 each on average. These counts move charge from anions to cations, so they compare only between sites with like neighbours, and to about 0.03 electron. In our tests such counts followed large changes of a gradient, but not always those of about 10%.", "Where the asymmetry is near 1, Vzz's sign and axis say little.", "The remaining notes are on the crystal's structure and ground state.", "In r²SCAN, a gap as narrow as this crystal's is often half the real one, or less."]}, "run_times": {"this_property": ["r²SCAN single point with electric field gradients (6 atoms, 756 k-points): 34 s on 4 vCPUs (AMD EPYC).", "r²SCAN single point (6 atoms, 756 k-points): 53 s on 4 vCPUs (AMD EPYC).", "Together these used 5.8 vCPU-minutes."]}}